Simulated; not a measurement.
{"formula": "V3Ir4Zn", "space_group": "P4/mmm", "property": "altermagnetism and spin splitting", "method": {"name": "r²SCAN", "program": "dft", "known_error": "Its classing of a given order agreed with a second analysis for all 137 antiferromagnets in our tests, so it is as sure as the calculated order and structure."}, "notes": ["The values leave out spin–orbit coupling.", "The remaining notes are on the crystal's structure and ground state.", "r²SCAN can give a metal moments that are too large, or that the real one lacks, and can choose the wrong order."], "caution": "The crystal's structure or ground state is in some doubt; see the notes after the results.", "structure": {"cell": {"a": 2.794, "c": 14.092}, "sites": [["V", "1a", 0, 0, 0], ["V", "2g", 0, 0, 0.2551], ["Ir", "2h", 0.5, 0.5, 0.1246], ["Ir", "2h", 0.5, 0.5, 0.3719], ["Zn", "1b", 0, 0, 0.5]], "relaxed_in": "r²SCAN", "starting_structure": "a calculated one from the Alexandria database"}, "values": {"is_altermagnet": false, "largest_spin_moment_within_a_sphere_μB": 0.77}, "ground_state": {"method": "r²SCAN", "program": "dft", "energy_above_hull_meV_per_atom": 25, "magnetic_order": "antiferromagnetic", "kind_of_order_is_decided_in_this_method": false}, "notes_on_the_results": {"notes": ["In the calculated order, spins are opposed in 1/4 of the V1–V1 pairs at 2.79 Å and in 1/4 of the V2–V2 pairs at 2.79 Å. An element's sites are numbered as they come in the structure. The real crystal's pattern can be another.", "It isn't an altermagnet, since a translation takes one spin's atoms to the other's, which makes the two spins' bands the same at every k-point. None of the orders that were searched is one.", "The remaining notes are on the crystal's structure and ground state.", "The magnetic order is undecided, since the lowest states are too close to rank with confidence.", "In its magnetic order, a distortion strains the crystal by up to 0.2% and shifts atoms by up to 0.03 Å, which is averaged out in the structure that is given."]}}